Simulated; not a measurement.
{"material": "Au(001) on YF₃(111) (β-YF₃ structure)", "family": "metal films on oxides and halides", "design": {"metal": "Au(001)", "substrate": "YF3(111)"}, "interface": "Au(001) on YF₃(111) (β-YF₃ structure)", "metal_structure": "fcc", "model": "A clean film on a clean face, at 0 K. It is strained to a common cell with at least six of its atoms to a layer, and never to a smaller one or a multiple of that, even where the two lattices match, so it usually meets the face at many different sites. The work of adhesion is the work to part them, or twice the metal's surface energy if that is less. The contact angle follows from it by the Young–Dupré equation.", "method": "r²SCAN+rVV10 with PAW at 450 eV, in the DFT code. The learned potential PET-MAD searched for the face's reconstruction and the film's placing, and DFT relaxed the lowest that it found, with the ceramic's lower half held and the film's outer layers rigid. There is no dipole correction. Each material's crystal and surface energy, and an insulator's band edges, were calculated once beforehand, and aren't among this design's timed runs.", "check_against_measurements": {"summary": "The work of adhesion was compared with published wetting, mostly read at second hand (Harding 1970, Ogino 1973, Li 1992, Gladkikh 2015, and others). Nearly all is of liquid drops, whose works were divided by 0.78, the median ratio of the liquids' measured tensions to the calculated surface energies. On 46 pairs, changes were 0.73 J/m² off, against 0.84 for predicting none, but changes of substrate alone were no better than predicting none, and Fe, Co and Ni on silica came out about 1 J/m² too low. So the least change is supported only for a change of metal. A single contact angle, fitted to all pairs, does better, at 0.60. Pairs that reacted in the laboratory were left out, though some are allowed here, such as Ti on MgO. The angle was not scored, and the height and the barrier are unchecked. Three pairs that were found later, on Y₂O₃ and BaTiO₃, were missed by 0.4 to 0.6 J/m², and leave those figures nearly as they are. Only 16 of the listed crystals were compared, so the rest are unchecked, as are films of Sb, Bi and compounds.", "properties": {"work of adhesion": {"bar": "missed, with an error in a change of 0.73 J/m² where at most 0.45 was allowed, and 73% of signs right where 80% were needed", "least_change_taken_as_resolved": "0.8 J/m²"}}, "failed": {"a work of adhesion's change between two substrates": "an error in a change of 0.68 J/m², against a bar of 0.45 and 0.60 for predicting no change"}}, "work_of_adhesion_J_per_m2": 0.48, "work_to_part_J_per_m2": 0.48, "work_to_part_before_sides_relax_J_per_m2": 0.53, "work_to_part_by_PET_MAD_J_per_m2": 0.19, "contact_angle_degrees": 131, "metal_surface_energy_J_per_m2": 1.39, "ceramic_surface_energy_mean_of_both_faces_J_per_m2": 0.97, "first_layer_above_highest_ceramic_atom_angstrom": 2.13, "first_layer_to_nearest_ceramic_atom": {"Au–F": {"least_angstrom": 2.56, "mean_angstrom": 2.94}, "Au–Y": {"least_angstrom": 3.22, "mean_angstrom": 3.85}}, "in_the_top_angstrom_of_a_cell_of_the_bare_face": "4 F", "area_angstrom2": 119.0, "film_principal_strains": [0.0554, -0.0415], "angle_as_laid_between_film_shortest_in_plane_bond_and_face_shortest_repeat_degrees": 10.7, "k_mesh": [3, 2, 1], "electron_barrier_with_HSE06_edges_eV": 4.86, "ceramic_HSE06_gap_on_its_mesh_eV": 10.32, "barrier_range_over_the_middle_atoms_eV": 0.62, "barrier_definition": "The bulk's HSE06 conduction edge, lined up on the electrostatic potential at the slab's middle atoms, less the slab's r²SCAN+rVV10 Fermi level. The range is the span of those atoms' line-ups. That span is between single sites of a thin, relaxed slab, and isn't the mean's error. In 173 test designs the innermost atoms alone moved the mean by at most about 0.25 eV.", "bulk_HSE06_and_r2SCAN_edges_seconds_on_16_CPUs": 31, "crystals": ["YF₃ is indexed in Pnma, with a = 6.364 Å, b = 6.838 Å, c = 4.347 Å, as DFT relaxed it. It started from the Crystallography Open Database's entry 4124705, which PET-MAD relaxed first."], "structure_relaxed_by_PET_MAD": {"cell_angstrom": [[-5.256, 7.723, 0.0], [-10.159, -7.723, 0.0], [0.0, 0.0, 28.774]], "elements": ["F", "F", "F", "F", "F", "F", "F", "F", "Y", "Y", "F", "F", "F", "F", "Y", "Y", "Y", "Y", "F", "F", "F", "F", "Y", "Y", "F", "F", "F", "F", "F", "F", "F", "F", "F", "F", "F", "F", "F", "F", "F", "F", "Y", "Y", "F", "F", "F", "F", "Y", "Y", "Y", "Y", "F", "F", "F", "F", "Y", "Y", "F", "F", "F", "F", "F", "F", "F", "F", "F", "F", "F", "F", "F", "F", "F", "F", "Y", "Y", "F", "F", "F", "F", "Y", "Y", "Y", "Y", "F", "F", "F", "F", "Y", "Y", "F", "F", "F", "F", "F", "F", "F", "F", "Au", "Au", "Au", "Au", "Au", "Au", "Au", "Au", "Au", "Au", "Au", "Au", "Au", "Au", "Au", "Au", "Au", "Au", "Au", "Au", "Au", "Au", "Au", "Au", "Au", "Au", "Au", "Au", "Au", "Au", "Au", "Au", "Au", "Au", "Au", "Au", "Au", "Au", "Au", "Au", "Au", "Au", "Au", "Au", "Au", "Au", "Au", "Au", "Au", "Au", "Au", "Au", "Au", "Au", "Au", "Au"], "positions_angstrom": [[-11.146, -0.928, 5.5], [-3.438, -0.928, 5.5], [-6.653, 1.328, 5.818], [-9.105, -6.395, 5.818], [-11.129, -4.061, 6.091], [-8.677, 3.662, 6.091], [-13.343, -2.385, 6.112], [-5.636, -2.385, 6.112], [-13.104, -0.273, 6.529], [-5.397, -0.273, 6.529], [-5.092, 3.462, 6.693], [-7.544, -4.262, 6.693], [-3.566, 1.261, 6.56], [-11.274, 1.261, 6.56], [-9.705, -0.399, 7.004], [-1.998, -0.399, 7.004], [-2.931, 3.373, 7.166], [-10.638, 3.373, 7.166], [-1.232, 1.601, 7.388], [-8.939, 1.601, 7.388], [-5.026, 6.955, 7.369], [-7.478, -0.768, 7.369], [-9.539, -4.764, 7.475], [-7.087, 2.959, 7.475], [-9.298, -2.45, 7.773], [-6.847, 5.274, 7.773], [-11.646, -0.984, 8.098], [-3.938, -0.984, 8.098], [-5.696, 1.221, 8.188], [-13.403, 1.221, 8.188], [-11.407, -3.741, 8.595], [-8.955, 3.982, 8.595], [-3.597, 4.926, 8.676], [-6.049, -2.798, 8.676], [-9.341, -0.24, 9.17], [-1.634, -0.24, 9.17], [-3.288, 2.166, 9.217], [-10.995, 2.166, 9.217], [-5.745, 3.548, 9.325], [-8.196, -4.175, 9.325], [-5.464, 5.787, 9.659], [-7.916, -1.936, 9.659], [-10.079, -5.864, 9.786], [-7.628, 1.859, 9.786], [-13.772, -0.612, 9.885], [-6.065, -0.612, 9.885], [-12.077, -2.146, 10.058], [-4.37, -2.146, 10.058], [-5.45, 1.571, 10.393], [-13.155, 1.572, 10.393], [-11.441, 0.042, 10.614], [-3.735, 0.039, 10.617], [-9.88, -2.421, 10.666], [-7.427, 5.301, 10.666], [-1.883, 1.405, 10.797], [-9.592, 1.406, 10.801], [-11.749, -4.121, 11.164], [-9.293, 3.603, 11.174], [-4.047, 4.964, 11.282], [-6.491, -2.758, 11.279], [-8.196, -0.335, 11.326], [-5.748, 7.379, 11.326], [-3.756, 2.25, 11.796], [-11.462, 2.25, 11.806], [-6.113, 3.167, 11.915], [-8.558, -4.549, 11.896], [-11.81, -1.814, 12.309], [-4.092, -1.816, 12.32], [-5.858, 0.396, 12.397], [-13.568, 0.399, 12.393], [-10.68, -5.846, 12.715], [-8.232, 1.881, 12.733], [-10.41, -3.553, 12.996], [-7.969, 4.171, 13.015], [-2.335, 0.186, 13.176], [-10.044, 0.182, 13.165], [-8.538, -2.207, 13.098], [-6.093, 5.505, 13.113], [-4.397, 3.804, 13.319], [-6.861, -3.913, 13.326], [-7.839, -0.176, 13.494], [-5.39, 7.543, 13.487], [-13.934, -1.781, 13.989], [-6.228, -1.782, 13.989], [-12.413, -4.029, 13.825], [-9.962, 3.705, 13.845], [-12.087, -0.296, 13.974], [-4.384, -0.293, 13.979], [-4.163, 1.849, 14.367], [-11.865, 1.854, 14.381], [-6.38, 3.47, 14.466], [-8.832, -4.25, 14.439], [-10.812, -1.992, 14.623], [-3.097, -1.966, 14.659], [-6.375, 0.518, 14.936], [-14.089, 0.53, 14.918], [-14.017, -1.045, 17.131], [-16.881, -1.443, 17.018], [-9.794, 5.647, 17.114], [-8.985, 2.904, 17.072], [-11.883, 2.448, 17.07], [-14.839, 1.855, 17.112], [-17.664, 1.246, 16.983], [-20.503, 0.743, 17.151], [-12.738, 5.162, 17.037], [-15.632, 4.594, 17.105], [-18.516, 3.939, 17.056], [-16.172, -4.214, 17.046], [-13.662, 7.844, 17.014], [-11.204, -0.341, 17.083], [-12.209, -2.056, 19.145], [-15.149, -2.628, 19.146], [-18.045, -3.157, 19.097], [-7.121, 1.805, 19.052], [-10.057, 1.278, 19.16], [-12.982, 0.731, 19.122], [-15.889, 0.152, 19.138], [-18.789, -0.408, 19.12], [-10.843, 4.039, 19.157], [-13.747, 3.486, 19.128], [-16.677, 2.907, 19.132], [-19.589, 2.371, 19.172], [-11.63, 6.812, 19.088], [-14.541, 6.233, 19.162], [-14.059, -0.94, 21.224], [-16.987, -1.491, 21.224], [-9.756, 5.68, 21.224], [-8.98, 2.922, 21.224], [-11.907, 2.37, 21.224], [-14.835, 1.819, 21.224], [-17.763, 1.267, 21.224], [-20.69, 0.715, 21.224], [-12.683, 5.129, 21.224], [-15.611, 4.577, 21.224], [-18.539, 4.025, 21.224], [-16.211, -4.25, 21.224], [-13.459, 7.887, 21.224], [-11.131, -0.388, 21.224], [-12.207, -2.043, 23.274], [-15.135, -2.595, 23.274], [-18.062, -3.146, 23.274], [-7.128, 1.819, 23.274], [-10.056, 1.267, 23.274], [-12.983, 0.715, 23.274], [-15.911, 0.164, 23.274], [-18.838, -0.388, 23.274], [-10.831, 4.025, 23.274], [-13.759, 3.474, 23.274], [-16.687, 2.922, 23.274], [-19.614, 2.37, 23.274], [-11.607, 6.784, 23.274], [-14.535, 6.232, 23.274]]}, "structure_relaxed_by_DFT": {"cell_angstrom": [[-5.256, 7.723, 0.0], [-10.159, -7.723, 0.0], [0.0, 0.0, 28.774]], "elements": ["F", "F", "F", "F", "F", "F", "F", "F", "Y", "Y", "F", "F", "F", "F", "Y", "Y", "Y", "Y", "F", "F", "F", "F", "Y", "Y", "F", "F", "F", "F", "F", "F", "F", "F", "F", "F", "F", "F", "F", "F", "F", "F", "Y", "Y", "F", "F", "F", "F", "Y", "Y", "Y", "Y", "F", "F", "F", "F", "Y", "Y", "F", "F", "F", "F", "F", "F", "F", "F", "F", "F", "F", "F", "F", "F", "F", "F", "Y", "Y", "F", "F", "F", "F", "Y", "Y", "Y", "Y", "F", "F", "F", "F", "Y", "Y", "F", "F", "F", "F", "F", "F", "F", "F", "Au", "Au", "Au", "Au", "Au", "Au", "Au", "Au", "Au", "Au", "Au", "Au", "Au", "Au", "Au", "Au", "Au", "Au", "Au", "Au", "Au", "Au", "Au", "Au", "Au", "Au", "Au", "Au", "Au", "Au", "Au", "Au", "Au", "Au", "Au", "Au", "Au", "Au", "Au", "Au", "Au", "Au", "Au", "Au", "Au", "Au", "Au", "Au", "Au", "Au", "Au", "Au", "Au", "Au", "Au", "Au"], "positions_angstrom": [[-11.146, -0.928, 5.5], [-3.438, -0.928, 5.5], [-6.653, 1.328, 5.818], [-9.105, -6.395, 5.818], [-11.129, -4.061, 6.091], [-8.677, 3.662, 6.091], [-13.343, -2.385, 6.112], [-5.636, -2.385, 6.112], [-13.104, -0.273, 6.529], [-5.397, -0.273, 6.529], [-5.092, 3.462, 6.693], [-7.544, -4.262, 6.693], [-3.566, 1.261, 6.56], [-11.274, 1.261, 6.56], [-9.705, -0.399, 7.004], [-1.998, -0.399, 7.004], [-2.931, 3.373, 7.166], [-10.638, 3.373, 7.166], [-1.232, 1.601, 7.388], [-8.939, 1.601, 7.388], [-5.026, 6.955, 7.369], [-7.478, -0.768, 7.369], [-9.539, -4.764, 7.475], [-7.087, 2.959, 7.475], [-9.298, -2.45, 7.773], [-6.847, 5.274, 7.773], [-11.646, -0.984, 8.098], [-3.938, -0.984, 8.098], [-5.696, 1.221, 8.188], [-13.403, 1.221, 8.188], [-11.407, -3.741, 8.595], [-8.955, 3.982, 8.595], [-3.597, 4.926, 8.676], [-6.049, -2.798, 8.676], [-9.341, -0.24, 9.17], [-1.634, -0.24, 9.17], [-3.288, 2.166, 9.217], [-10.995, 2.166, 9.217], [-5.745, 3.548, 9.325], [-8.196, -4.175, 9.325], [-5.464, 5.787, 9.659], [-7.916, -1.936, 9.659], [-10.079, -5.864, 9.786], [-7.628, 1.859, 9.786], [-13.772, -0.612, 9.885], [-6.065, -0.612, 9.885], [-12.077, -2.146, 10.058], [-4.37, -2.146, 10.058], [-5.45, 1.568, 10.392], [-13.151, 1.568, 10.39], [-11.442, 0.036, 10.595], [-3.739, 0.035, 10.597], [-9.882, -2.422, 10.654], [-7.43, 5.305, 10.651], [-1.889, 1.388, 10.813], [-9.594, 1.387, 10.822], [-11.753, -4.13, 11.142], [-9.293, 3.593, 11.152], [-4.061, 4.953, 11.264], [-6.504, -2.772, 11.26], [-8.186, -0.34, 11.32], [-5.733, 7.378, 11.313], [-3.762, 2.255, 11.774], [-11.466, 2.252, 11.786], [-6.122, 3.16, 11.898], [-8.566, -4.562, 11.88], [-11.826, -1.822, 12.281], [-4.109, -1.825, 12.286], [-5.869, 0.4, 12.368], [-13.57, 0.4, 12.369], [-10.684, -5.852, 12.702], [-8.235, 1.876, 12.722], [-10.41, -3.556, 12.967], [-7.969, 4.17, 12.988], [-2.353, 0.191, 13.077], [-10.064, 0.191, 13.084], [-8.543, -2.211, 13.059], [-6.102, 5.509, 13.074], [-4.404, 3.798, 13.304], [-6.869, -3.919, 13.309], [-7.856, -0.181, 13.504], [-5.403, 7.541, 13.481], [-13.945, -1.788, 13.951], [-6.235, -1.789, 13.945], [-12.417, -4.03, 13.785], [-9.967, 3.698, 13.8], [-12.092, -0.305, 13.953], [-4.392, -0.297, 13.94], [-4.166, 1.836, 14.312], [-11.871, 1.842, 14.335], [-6.383, 3.476, 14.431], [-8.847, -4.252, 14.405], [-10.791, -1.986, 14.564], [-3.096, -1.958, 14.596], [-6.359, 0.514, 14.887], [-14.078, 0.523, 14.872], [-14.012, -1.046, 17.065], [-16.873, -1.467, 16.968], [-9.792, 5.648, 17.055], [-9.016, 2.897, 17.016], [-11.904, 2.435, 17.018], [-14.866, 1.876, 17.032], [-17.66, 1.234, 16.938], [-20.49, 0.708, 17.092], [-12.728, 5.171, 16.997], [-15.632, 4.613, 17.033], [-18.494, 3.952, 16.994], [-16.136, -4.239, 17.007], [-13.656, 7.858, 16.975], [-11.201, -0.34, 17.044], [-12.21, -2.056, 19.051], [-15.148, -2.619, 19.051], [-18.039, -3.169, 18.988], [-7.116, 1.804, 18.96], [-10.066, 1.283, 19.071], [-13.003, 0.734, 19.021], [-15.879, 0.16, 19.034], [-18.773, -0.421, 19.032], [-10.846, 4.043, 19.055], [-13.755, 3.48, 19.023], [-16.681, 2.917, 19.03], [-19.582, 2.371, 19.064], [-11.634, 6.818, 19.008], [-14.546, 6.223, 19.064], [-14.059, -0.941, 21.07], [-16.987, -1.493, 21.07], [-9.756, 5.679, 21.07], [-8.98, 2.92, 21.07], [-11.908, 2.369, 21.07], [-14.835, 1.817, 21.07], [-17.763, 1.265, 21.07], [-20.691, 0.714, 21.07], [-12.684, 5.127, 21.07], [-15.611, 4.575, 21.07], [-18.539, 4.024, 21.07], [-16.211, -4.251, 21.07], [-13.46, 7.885, 21.07], [-11.132, -0.39, 21.07], [-12.208, -2.045, 23.12], [-15.135, -2.596, 23.12], [-18.063, -3.148, 23.12], [-7.128, 1.817, 23.12], [-10.056, 1.265, 23.12], [-12.983, 0.714, 23.12], [-15.911, 0.162, 23.12], [-18.839, -0.39, 23.12], [-10.832, 4.024, 23.12], [-13.759, 3.472, 23.12], [-16.687, 2.92, 23.12], [-19.615, 2.369, 23.12], [-11.608, 6.782, 23.12], [-14.535, 6.23, 23.12]]}, "run_times": ["search of a film's placings with PET-MAD (152 atoms): 74 s on 16 vCPUs (Intel Xeon).", "r²SCAN+rVV10 relaxation of a slab, 5 runs (56 to 152 atoms): 54 to 336 s each on 16 vCPUs (AMD EPYC).", "r²SCAN+rVV10 levels of a slab (152 atoms): 110 s on 16 vCPUs (AMD EPYC)."]}